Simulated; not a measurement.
{"formula": "LuCoSn", "space_group": "Pnma", "property": "electric field gradients and quadrupole couplings", "method": {"name": "r²SCAN", "program": "dft", "known_error": "In our tests on 74 crystals, none a known magnet or with a U, 83 quadrupole couplings lay typically 10% from the measured ones, but small ones can be far off, and in four salts with nearly degenerate d orbitals Fe's Mössbauer splittings were mostly 1.6 to 3 times too large."}, "notes": ["The gradients are for atoms at rest. Vzz is the tensor's principal value of largest size. A coupling is the size of eQVzz/h, for the isotope's tabulated quadrupole moment Q (Stone, IAEA, INDC(NDS)-0833, 2021).", "Spin–orbit coupling is left out, which can move the gradients at and beside Lu and Sn. In our tests it moved some heavy elements' by next to nothing, and Bi's in Bi₂Se₃ by over half.", "The gradients are those of the magnetic state, whose order, uneven filling of the orbitals or slight distortion can give a site a gradient or an asymmetry that the structure's symmetry forbids. Where it makes a site's atoms differ, the largest is given. An NQR line leaves out the hyperfine field of that order, which would split it.", "The remaining notes are on the crystal's structure and ground state.", "r²SCAN puts the magnetic metals Cr, Fe and Co too low in energy beside many of their compounds, so one that has been made can seem unstable, most of all where that element is among its competing phases.", "A non-collinear magnetic order, of which none was calculated, may be lower.", "r²SCAN can give a metal moments that are too large, or that the real one lacks, and can choose the wrong order."], "caution": "Some of these results are doubtful; see the notes after them.", "values": {"sites": {"Lu": {"Vzz_1e21_V_per_m2": -9.19, "asymmetry": 0.49, "isotope": "175Lu", "quadrupole_coupling_size_MHz": 775, "highest_NQR_line_MHz": 162}, "Co": {"Vzz_1e21_V_per_m2": 4.13, "asymmetry": 0.61, "Vzz_axis": "at 90° to its shortest bond (to Sn)", "isotope": "59Co", "quadrupole_coupling_size_MHz": 41.9, "highest_NQR_line_MHz": 8.64}, "Sn": {"Vzz_1e21_V_per_m2": 6.37, "asymmetry": 0.41}}}, "structure": {"cell": {"a": 7.114, "b": 4.528, "c": 7.39}, "sites": [["Lu", "4c", 0.0216, 0.25, 0.2153], ["Co", "4c", 0.341, 0.25, 0.9352], ["Sn", "4c", 0.2137, 0.25, 0.6023]], "relaxed_in": "r²SCAN", "starting_structure": "a calculated one from the Materials Project"}, "ground_state": {"method": "r²SCAN", "program": "dft", "energy_above_hull_meV_per_atom": 5, "magnetic_order": "antiferromagnetic"}, "notes_on_the_results": {"notes": ["By Löwdin's projections, Co's d orbitals hold 7.84 electrons, and dxy + dx²−y² − (dxz + dyz)/2 − dz² is +0.07, with z along the axis of Vzz. These counts move charge from anions to cations, so they compare only between sites with like neighbours, and to about 0.03 electron. A positive imbalance makes Vzz more positive, but uneven p orbitals, which aren't counted, often outweigh it.", "At Lu and Sn, a coarser mesh of k-points may change the gradient by up to a quarter, or by 0.04 × 10²¹ V/m² where it is small."]}, "run_times": {"this_property": ["r²SCAN single point with electric field gradients, 2 runs (12 atoms, spin-polarised): 1.8 min (400 k-points) and 3.4 min (770 k-points) on 16 vCPUs (AMD EPYC).", "r²SCAN single point (12 atoms, 400 k-points, spin-polarised): 2.1 min on 16 vCPUs (AMD EPYC).", "Together these used 2.0 vCPU-hours."]}}